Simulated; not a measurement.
{"formula": "Ba5P", "space_group": "P4/mmm", "property": "a calculation that gave no result", "of": {"calculation": "magnetocrystalline anisotropy", "settings": {"functional": "r2SCAN", "self-consistent": false}}, "method": {"name": "magnetocrystalline anisotropy, for the crystal as relaxed in r²SCAN", "program": "dft"}, "caution": "The crystal's structure or ground state is in some doubt; see the notes after the results.", "structure": {"cell": {"a": 4.116, "c": 18.736}, "sites": [["Ba", "1a", 0, 0, 0], ["Ba", "2g", 0, 0, 0.4114], ["Ba", "2h", 0.5, 0.5, 0.1962], ["P", "1d", 0.5, 0.5, 0.5]], "relaxed_in": "r²SCAN", "starting_structure": "a calculated one from the Alexandria database"}, "ground_state": {"method": "r²SCAN", "program": "dft", "energy_above_hull_meV_per_atom": 67, "magnetic_order": "antiferromagnetic"}, "notes_on_the_results": {"notes": ["The anisotropy is not settled, since the spins' response to spin–orbit coupling could not be solved.", "The remaining notes are on the crystal's structure and ground state.", "Only some starts reach its moments, and DFT often gives such a metal moments that the real one lacks, so this one's may not be real."]}, "run_times": {"this_calculation": ["r²SCAN single point with force-theorem magnetic anisotropy, stopped by an error (12 atoms, 81 k-points, spin-polarised): 77 s on 16 vCPUs (AMD EPYC)."]}}